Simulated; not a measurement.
{"formula": "V2SiO4", "space_group": "Pnma", "property": "electronic permittivity and Born charges", "method": {"name": "HSE06 perturbation theory, with the ions held, on the structure from r²SCAN+U (U = 1 eV on V), in its magnetic order and averaged over that order's domains", "program": "dft", "known_error": "In our tests of HSE06 on 15 magnetic insulators, beside four in which it gave no value or didn't finish, the electronic permittivity was typically 6% from the measured one, and no crystal's mean error was much over 10%, except in two compounds of Eu, whose values were 20 and 51% too high."}, "notes": ["The indices and the reflectance, at normal incidence, hold well below the gap and above the vibrations, and the polarisability is by Clausius and Mossotti's relation. A single permittivity is a mean over directions, and the single index and the reflectance follow from the mean electronic permittivity. The principal indices are listed lowest first, and the birefringence is their spread.", "Tensors have x along a and y in the plane of a and b, and a Born tensor is that of the atom at its site's listed position, with a row for each direction of the field. An element's sites are numbered in the structure's order.", "The structure's stability wasn't tested in HSE06.", "The remaining notes are on the crystal's structure and ground state.", "A non-collinear magnetic order, of which none was calculated, may be lower.", "In our tests on oxides, the gap in r²SCAN with a U missed measured ones by 0.5 eV on average, and was about as often too wide as too narrow.", "r²SCAN+U can choose the wrong magnetic order, or give one to a crystal that really has none."], "caution": "The crystal's structure or ground state is in some doubt; see the notes after the results.", "values": {"electronic_permittivity": 3.54, "refractive_index": 1.88, "principal_refractive_indices": [1.855, 1.89, 1.9], "birefringence": 0.045, "reflectance_below_the_gap": 0.094, "electronic_polarisability_Å3_per_formula_unit": 8.48, "electronic_permittivity_tensor": [[3.44, 0, 0], [0, 3.61, 0], [0, 0, 3.57]], "born_charges_e": [{"site": "V1", "mean": 1.89, "tensor": [[1.62, -0.41, 0.15], [-0.39, 1.94, -0.28], [0.07, -0.18, 2.1]]}, {"site": "V2", "mean": 2.05, "tensor": [[2.36, 0, 0.12], [0, 2.03, 0], [0.02, 0, 1.76]]}, {"site": "Si", "mean": 3.18, "tensor": [[2.79, 0, 0.03], [0, 3.01, 0], [-0.01, 0, 3.76]]}, {"site": "O1", "mean": -1.77, "tensor": [[-1.94, 0, 0.1], [0, -1.62, 0], [0.23, 0, -1.74]]}, {"site": "O2", "mean": -1.81, "tensor": [[-1.48, 0, -0.01], [0, -1.5, 0], [-0.02, 0, -2.45]]}, {"site": "O3", "mean": -1.77, "tensor": [[-1.67, 0.15, 0.01], [0.18, -1.93, 0.05], [-0.07, 0.22, -1.71]]}]}, "structure": {"cell": {"a": 10.484, "b": 6.076, "c": 4.862}, "sites": [["V", "4a", 0, 0, 0], ["V", "4c", 0.2274, 0.25, 0.494], ["Si", "4c", 0.4053, 0.25, 0.9281], ["O", "4c", 0.05, 0.25, 0.7066], ["O", "4c", 0.405, 0.25, 0.2605], ["O", "8d", 0.1614, 0.5362, 0.2786]], "relaxed_in": "r²SCAN+U (U = 1 eV on V)", "starting_structure": "a calculated one from the Alexandria database"}, "ground_state": {"method": "r²SCAN+U", "program": "dft", "energy_above_hull_meV_per_atom": 27, "magnetic_order": "antiferromagnetic", "kind_of_order_is_decided_in_this_method": false}, "notes_on_the_results": {"notes": ["The remaining notes are on the crystal's structure and ground state.", "The crystal lies 27 meV per atom above another structure of this formula, one from the Materials Project in space group Fd-3m.", "The magnetic order is undecided, since the lowest states are too close to rank with confidence.", "In its magnetic order, a distortion shifts atoms by up to 0.04 Å, which is averaged out in the structure that is given."]}, "run_times": {"this_property": ["HSE06 single point (28 atoms, 18 k-points, spin-polarised): 87 s on 16 vCPUs (AMD EPYC).", "HSE06 DFPT permittivity and Born charges with their ground state (28 atoms, 18 k-points, spin-polarised): 17 min on 32 vCPUs (AMD EPYC).", "Together these used 9.3 vCPU-hours."]}}